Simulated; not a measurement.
{"material": "Pm-3m TbMg(110) on Cmc2₁ MoP₂(010)", "family": "joints between two conductors", "design": {"substrate": "MoP2", "film": "TbMg", "fit": 1}, "method": "One abrupt interface between two stoichiometric slabs in vacuum, at 0 K, with the film strained to the substrate. Indices are on the axes of each space group's standard setting. Each crystal was relaxed beforehand in r²SCAN+rVV10 in VASP. The learned potential PET-MAD ranked its faces and endings, and with D3 chose the arrangement, and but for magnetic metals and some other magnets set the film's thinning and inner displacements and each slab's far face, which DFT holds as they are. r²SCAN+rVV10 in our DFT code (PAW, 480 eV, dipole correction) relaxed up to 6 Å on each side of the interface, and the same atoms of each slab alone, for up to three pairs of endings. The values are those of the pair with the highest work of separation less the cost of its two cuts, which is the potential's less what the bare slabs gain in DFT.", "check_against_measurements": {"summary": "The works were compared with published values for 30 pairs. The 6 pairs of solid elements, whose values rest on estimated surface energies, were 0.27 J/m² off (root mean square), but the 24 of a metal on a carbide, nitride or boride, mostly measured as liquid drops and then raised by 28% (the median by which the solid metals' calculated surface energies exceed their liquids' measured surface tensions), were 1.3 J/m² too high on average, and their differences hardly beat predicting none (1.15 against 1.26 J/m²). The work functions of 41 faces, nearly all of elements, were 0.31 eV off, and 0.11 eV too low on average. Works between other compounds, and the distance, are unchecked. About a fifth of the library was added after this comparison: most of its magnets, ordered alloys and semimetals, every crystal of over 24 atoms, and those with Pr, Nd or a noble gas.", "properties": {"work of separation": {"bar": "missed, with an error in a change of 1.18 J/m², against a bar of 0.45 and 1.44 for predicting no change", "least_change_taken_as_resolved": "1.45 J/m²"}, "contact potential": {"bar": "missed, with an error in a change of 0.41 eV, against a bar of 0.30 and 0.82 for predicting no change", "least_change_taken_as_resolved": "0.45 eV"}}}, "warnings": ["The 4f electrons of Tb are held in the core, as for a trivalent atom, by pslibrary's PAW files with an added f projector that was set by agreement with VASP.", "Nothing tests whether the two crystals would react, or whether this interface could be grown. Other faces, endings or oxygen contents can give very different values."], "caution": "Some of these results are doubtful; see the notes after them.", "substrate": {"formula": "MoP2", "space_group": "Cmc2_1", "lattice_lengths_A": [3.156, 11.183, 4.99], "face": "(010)", "cells_in_the_ending": 1, "outer_planes_before_relaxing": "P, MoP at 1.3 Å", "bare_work_function_eV": 4.92}, "film": {"formula": "TbMg", "space_group": "Pm-3m", "lattice_lengths_A": [3.788, 3.788, 3.788], "face": "(110)", "cells_in_the_ending": 1, "outer_planes_before_relaxing": "TbMg, TbMg at 2.7 Å", "note": "The lattice lengths are the unstrained crystal's, and the bare levels the strained film's.", "bare_work_function_eV": 3.7}, "fit": "7 cells of TbMg(110) on 9 of MoP₂(010), with [1-12] along [100], in 141.7 Å² and 232 atoms; the film is strained by +2.0% and −2.2% in the plane and −0.1% along its normal", "values": {"work_of_separation_J_per_m2": 2.7, "shortest_distance_across_A": 2.47, "contact_potential_eV": -1.22}, "standard_errors": {}, "definitions": {"work_of_separation_J_per_m2": "The energy to part the interface into two relaxed slabs, with the film still strained.", "shortest_distance_across_A": "The shortest distance between an atom of the substrate and one of the film.", "contact_potential_eV": "The film's work function less the substrate's, on the bare faces that join."}, "search": ["the learned potential PET-MAD, with D3's dispersion, relaxed 32 placings, and has a work of separation of 2.92 J/m² for this one", "MoP₂ ends, before relaxing and in one cell of its face, in P, MoP at 1.3 Å", "TbMg ends, before relaxing and in one cell of its face, in TbMg, TbMg at 2.7 Å", "the potential has no spin, and was given Y in place of Tb"], "other_endings": [], "bonding": "shortest distance across 2.47 Å (Mg–P, the film's atom first); contacts within 1.17 times their covalent radii and 0.7 Å of both atoms' shortest: Mg–P 7.1 per nm² at 2.47–2.78 Å, Tb–P 15.5 per nm² at 2.63–3.40 Å, Tb–Mo 2.8 per nm² at 3.00–3.35 Å, Mg–Mo 2.8 per nm² at 3.01–3.25 Å", "structure": {"cell_A": [[-9.467, 0.0, 0.0], [-3.156, -14.97, 0.0], [0.0, 0.0, 43.2]], "symbols": "P Mo P P Mo P P Mo P P Mo P P Mo P P Mo P P Mo P P Mo P P Mo P P Mo P P Mo P P Mo P P Mo P P Mo P P Mo P P Mo P P Mo P P Mo P P Mo P P Mo P P Mo P P Mo P P Mo P P Mo P P Mo P P Mo P P Mo P P Mo P P Mo P P Mo P P Mo P P Mo P P Mo P P Mo P P Mo P P Mo P P Mo P P Mo P P Mo P P Mo P P Mo P P Mo P P Mo P P Mo P P Mo P P Mo P P Mo P P Mo P P Mo P P Mo P P Mo P P Mo P P Mo P P Mo P Tb Mg Tb Mg Tb Mg Tb Mg Tb Mg Tb Mg Tb Mg Tb Mg Tb Mg Tb Mg Tb Mg Tb Mg Tb Mg Tb Mg Tb Mg Tb Mg Tb Mg Tb Mg Tb Mg Tb Mg Tb Mg Tb Mg Tb Mg Tb Mg Tb Mg Tb Mg Tb Mg Tb Mg Tb Mg Tb Mg Tb Mg Tb Mg Tb Mg Tb Mg Tb Mg", "substrate_atoms": 162, "positions_from_the_learned_potential_A": [[-7.9, -6.39, 7.55], [-9.47, -5.01, 8.9], [-7.89, -8.07, 8.95], [-7.89, -5.58, 10.63], [-9.47, -7.49, 10.86], [-7.9, -8.97, 12.07], [-9.47, -6.5, 13.16], [-7.89, -4.99, 14.36], [-9.47, -8.08, 14.63], [-6.31, -5.58, 16.18], [-7.89, -7.49, 16.45], [-9.47, -9.0, 17.65], [-7.89, -6.48, 18.73], [-9.47, -4.98, 19.93], [-7.88, -8.08, 20.16], [-7.88, -5.63, 21.79], [-6.3, -7.47, 21.94], [-7.91, -8.86, 23.17], [-7.9, -1.4, 7.55], [-9.47, -0.02, 8.9], [-7.89, -3.08, 8.95], [-7.89, -0.59, 10.63], [-9.47, -2.5, 10.86], [-7.9, -3.98, 12.07], [-9.47, -1.51, 13.16], [-7.89, -0.0, 14.36], [-9.47, -3.09, 14.63], [-6.31, -0.59, 16.18], [-7.89, -2.5, 16.45], [-9.47, -4.01, 17.65], [-7.9, -1.47, 18.73], [-0.0, -0.01, 19.96], [-7.92, -3.1, 20.14], [-7.89, -0.66, 21.83], [-6.31, -2.52, 21.85], [-7.88, -3.89, 23.12], [-4.74, -6.39, 7.55], [-6.31, -5.01, 8.9], [-4.74, -8.07, 8.95], [-4.74, -5.58, 10.63], [-6.32, -7.49, 10.86], [-4.74, -8.97, 12.07], [-6.31, -6.5, 13.16], [-4.73, -4.99, 14.36], [-6.31, -8.08, 14.63], [-3.16, -5.58, 16.18], [-4.73, -7.49, 16.45], [-6.31, -9.0, 17.65], [-4.75, -6.47, 18.72], [-6.3, -4.99, 19.94], [-4.77, -8.1, 20.12], [-4.73, -5.6, 21.82], [-3.15, -7.47, 21.8], [-4.69, -8.82, 23.15], [-4.74, -1.4, 7.55], [-6.31, -0.02, 8.9], [-4.74, -3.08, 8.95], [-4.74, -0.59, 10.63], [-6.32, -2.5, 10.86], [-4.74, -3.98, 12.07], [-6.31, -1.51, 13.16], [-4.73, -0.0, 14.36], [-6.31, -3.09, 14.63], [-3.16, -0.59, 16.18], [-4.73, -2.5, 16.45], [-6.31, -4.01, 17.65], [-4.73, -1.47, 18.73], [-6.3, -0.0, 19.98], [-4.71, -3.09, 20.13], [-4.77, -0.58, 21.93], [-3.18, -2.48, 21.92], [-4.75, -3.84, 23.25], [-7.9, -11.38, 7.55], [-9.47, -10.0, 8.9], [-7.89, -13.06, 8.95], [-7.89, -10.57, 10.63], [-9.47, -12.48, 10.86], [-7.9, -13.96, 12.07], [-9.47, -11.49, 13.16], [-7.89, -9.98, 14.36], [-9.47, -13.07, 14.63], [-6.31, -10.57, 16.18], [-7.89, -12.48, 16.45], [-9.47, -13.99, 17.65], [-7.89, -11.49, 18.74], [-9.46, -9.99, 19.94], [-7.89, -13.06, 20.22], [-7.88, -10.56, 21.76], [-6.33, -12.42, 21.97], [-7.93, -12.58, 23.99], [-1.58, -6.39, 7.55], [-3.16, -5.01, 8.9], [-11.05, -8.07, 8.95], [-1.58, -5.58, 10.63], [-3.16, -7.49, 10.86], [-11.05, -8.97, 12.07], [-3.16, -6.5, 13.16], [-1.58, -4.99, 14.36], [-3.16, -8.08, 14.63], [-9.47, -5.58, 16.18], [-11.04, -7.49, 16.45], [-3.16, -9.0, 17.65], [-1.58, -6.47, 18.7], [-3.16, -4.99, 19.93], [-11.02, -8.1, 20.1], [-1.6, -5.61, 21.76], [-9.49, -7.46, 21.89], [-11.13, -8.64, 23.29], [-1.58, -1.4, 7.55], [-3.16, -0.02, 8.9], [-1.58, -3.08, 8.95], [-1.58, -0.59, 10.63], [-3.16, -2.5, 10.86], [-1.58, -3.98, 12.07], [-3.16, -1.51, 13.16], [-1.58, -0.0, 14.36], [-3.16, -3.09, 14.63], [-9.47, -0.59, 16.18], [-1.58, -2.5, 16.45], [-3.16, -4.01, 17.65], [-1.59, -1.48, 18.73], [-6.32, -14.96, 19.98], [-1.59, -3.08, 20.17], [-1.57, -0.64, 21.87], [-9.48, -2.52, 21.95], [-1.65, -3.94, 23.15], [-4.74, -11.38, 7.55], [-6.31, -10.0, 8.9], [-4.74, -13.06, 8.95], [-4.74, -10.57, 10.63], [-6.32, -12.48, 10.86], [-4.74, -13.96, 12.07], [-6.31, -11.49, 13.16], [-4.73, -9.98, 14.36], [-6.31, -13.07, 14.63], [-3.16, -10.57, 16.18], [-4.73, -12.48, 16.45], [-6.31, -13.99, 17.65], [-4.73, -11.48, 18.74], [-6.31, -9.98, 19.94], [-4.74, -13.08, 20.18], [-4.74, -10.59, 21.82], [-3.13, -12.45, 21.92], [-4.67, -13.78, 23.2], [-11.05, -11.38, 7.55], [-3.16, -10.0, 8.9], [-11.05, -13.06, 8.95], [-11.05, -10.57, 10.63], [-3.16, -12.48, 10.86], [-11.05, -13.96, 12.07], [-3.16, -11.49, 13.16], [-11.04, -9.98, 14.36], [-3.16, -13.07, 14.63], [-9.47, -10.57, 16.18], [-11.04, -12.48, 16.45], [-3.16, -13.99, 17.65], [-11.05, -11.48, 18.74], [-3.14, -9.99, 19.95], [-11.04, -13.09, 20.17], [-10.99, -10.6, 21.85], [-9.44, -12.43, 21.97], [-11.04, -13.9, 23.15], [-6.33, -14.92, 35.5], [-9.48, -1.02, 35.65], [-1.61, -2.08, 32.99], [-4.76, -13.84, 32.9], [-6.34, -14.9, 30.28], [-9.5, -1.0, 30.28], [-1.6, -2.06, 27.66], [-4.92, -13.92, 27.53], [-6.7, -14.97, 24.37], [-0.28, -1.03, 24.68], [-6.33, -8.51, 35.5], [-3.17, -9.57, 35.65], [-4.76, -10.63, 32.99], [-4.76, -7.43, 32.9], [-6.34, -8.49, 30.28], [-3.18, -9.56, 30.28], [-4.72, -10.68, 27.73], [-4.55, -7.4, 27.59], [-6.3, -8.48, 25.29], [-3.29, -9.61, 25.17], [-3.18, -12.78, 35.5], [-9.48, -13.85, 35.65], [-11.07, -14.91, 32.99], [-11.07, -11.7, 32.9], [-3.18, -12.77, 30.28], [-9.5, -13.84, 30.28], [-11.15, -14.96, 27.7], [-10.89, -11.67, 27.57], [-3.08, -12.89, 25.2], [-9.64, -13.98, 25.2], [-3.18, -6.37, 35.5], [-9.48, -7.44, 35.65], [-11.07, -8.5, 32.99], [-1.6, -5.29, 32.9], [-3.18, -6.35, 30.28], [-9.5, -7.42, 30.28], [-11.02, -8.47, 27.63], [-1.78, -5.32, 27.58], [-3.28, -6.19, 24.5], [-9.38, -7.32, 24.92], [-9.49, -10.64, 35.5], [-6.33, -11.71, 35.65], [-7.92, -12.77, 32.99], [-7.91, -9.56, 32.9], [-9.5, -10.63, 30.28], [-6.34, -11.7, 30.28], [-7.83, -12.68, 27.31], [-8.04, -9.59, 27.65], [-9.66, -10.56, 24.61], [-5.86, -11.53, 24.8], [-9.49, -4.23, 35.5], [-6.33, -5.3, 35.65], [-7.92, -6.36, 32.99], [-7.91, -3.15, 32.9], [-9.5, -4.21, 30.28], [-6.34, -5.28, 30.28], [-7.9, -6.34, 27.66], [-7.86, -3.13, 27.74], [-9.51, -4.17, 25.27], [-6.56, -5.51, 24.72], [-6.33, -2.09, 35.5], [-3.17, -3.16, 35.65], [-4.76, -4.22, 32.99], [-4.76, -1.01, 32.9], [-6.34, -2.07, 30.28], [-3.18, -3.14, 30.28], [-4.83, -4.24, 27.57], [-4.75, -0.96, 27.45], [-6.5, -2.24, 24.89], [-3.11, -3.0, 25.08]], "relaxed_positions_A": [[-7.9, -6.39, 7.55], [-9.47, -5.01, 8.9], [-7.89, -8.07, 8.95], [-7.89, -5.58, 10.63], [-9.47, -7.49, 10.86], [-7.9, -8.97, 12.07], [-9.47, -6.5, 13.16], [-7.89, -4.99, 14.36], [-9.47, -8.08, 14.63], [-6.31, -5.58, 16.18], [-7.89, -7.49, 16.45], [-9.47, -9.0, 17.65], [-7.89, -6.47, 18.73], [-9.47, -4.98, 19.97], [-7.9, -8.07, 20.16], [-7.88, -5.59, 21.82], [-6.31, -7.45, 21.96], [-7.92, -8.86, 23.18], [-7.9, -1.4, 7.55], [-9.47, -0.02, 8.9], [-7.89, -3.08, 8.95], [-7.89, -0.59, 10.63], [-9.47, -2.5, 10.86], [-7.9, -3.98, 12.07], [-9.47, -1.51, 13.16], [-7.89, -0.0, 14.36], [-9.47, -3.09, 14.63], [-6.31, -0.59, 16.18], [-7.89, -2.5, 16.45], [-9.47, -4.01, 17.65], [-7.89, -1.48, 18.75], [-0.0, 0.01, 20.0], [-7.9, -3.09, 20.17], [-7.88, -0.62, 21.84], [-6.28, -2.46, 21.87], [-7.86, -3.86, 23.12], [-4.74, -6.39, 7.55], [-6.31, -5.01, 8.9], [-4.74, -8.07, 8.95], [-4.74, -5.58, 10.63], [-6.32, -7.49, 10.86], [-4.74, -8.97, 12.07], [-6.31, -6.5, 13.16], [-4.73, -4.99, 14.36], [-6.31, -8.08, 14.63], [-3.16, -5.58, 16.18], [-4.73, -7.49, 16.45], [-6.31, -9.0, 17.65], [-4.74, -6.48, 18.73], [-6.31, -4.99, 19.96], [-4.76, -8.09, 20.14], [-4.73, -5.57, 21.84], [-3.16, -7.44, 21.84], [-4.72, -8.82, 23.15], [-4.74, -1.4, 7.55], [-6.31, -0.02, 8.9], [-4.74, -3.08, 8.95], [-4.74, -0.59, 10.63], [-6.32, -2.5, 10.86], [-4.74, -3.98, 12.07], [-6.31, -1.51, 13.16], [-4.73, -0.0, 14.36], [-6.31, -3.09, 14.63], [-3.16, -0.59, 16.18], [-4.73, -2.5, 16.45], [-6.31, -4.01, 17.65], [-4.73, -1.47, 18.75], [-6.31, 0.01, 20.0], [-4.72, -3.09, 20.14], [-4.75, -0.48, 21.96], [-3.2, -2.44, 21.94], [-4.73, -3.85, 23.25], [-7.9, -11.38, 7.55], [-9.47, -10.0, 8.9], [-7.89, -13.06, 8.95], [-7.89, -10.57, 10.63], [-9.47, -12.48, 10.86], [-7.9, -13.96, 12.07], [-9.47, -11.49, 13.16], [-7.89, -9.98, 14.36], [-9.47, -13.07, 14.63], [-6.31, -10.57, 16.18], [-7.89, -12.48, 16.45], [-9.47, -13.99, 17.65], [-7.89, -11.48, 18.75], [-9.46, -9.97, 19.95], [-7.89, -13.03, 20.24], [-7.88, -10.54, 21.79], [-6.33, -12.43, 22.0], [-7.93, -12.54, 24.01], [-1.58, -6.39, 7.55], [-3.16, -5.01, 8.9], [-11.05, -8.07, 8.95], [-1.58, -5.58, 10.63], [-3.16, -7.49, 10.86], [-11.05, -8.97, 12.07], [-3.16, -6.5, 13.16], [-1.58, -4.99, 14.36], [-3.16, -8.08, 14.63], [-9.47, -5.58, 16.18], [-11.04, -7.49, 16.45], [-3.16, -9.0, 17.65], [-1.57, -6.47, 18.72], [-3.16, -4.98, 19.94], [-11.02, -8.09, 20.13], [-1.62, -5.57, 21.8], [-9.5, -7.44, 21.93], [-11.15, -8.65, 23.3], [-1.58, -1.4, 7.55], [-3.16, -0.02, 8.9], [-1.58, -3.08, 8.95], [-1.58, -0.59, 10.63], [-3.16, -2.5, 10.86], [-1.58, -3.98, 12.07], [-3.16, -1.51, 13.16], [-1.58, -0.0, 14.36], [-3.16, -3.09, 14.63], [-9.47, -0.59, 16.18], [-1.58, -2.5, 16.45], [-3.16, -4.01, 17.65], [-1.58, -1.47, 18.75], [-6.31, -14.96, 20.0], [-1.6, -3.07, 20.19], [-1.59, -0.6, 21.9], [-9.48, -2.5, 21.97], [-1.67, -3.91, 23.16], [-4.74, -11.38, 7.55], [-6.31, -10.0, 8.9], [-4.74, -13.06, 8.95], [-4.74, -10.57, 10.63], [-6.32, -12.48, 10.86], [-4.74, -13.96, 12.07], [-6.31, -11.49, 13.16], [-4.73, -9.98, 14.36], [-6.31, -13.07, 14.63], [-3.16, -10.57, 16.18], [-4.73, -12.48, 16.45], [-6.31, -13.99, 17.65], [-4.73, -11.47, 18.74], [-6.31, -9.96, 19.95], [-4.73, -13.07, 20.18], [-4.76, -10.58, 21.83], [-3.14, -12.43, 21.95], [-4.66, -13.78, 23.22], [-11.05, -11.38, 7.55], [-3.16, -10.0, 8.9], [-11.05, -13.06, 8.95], [-11.05, -10.57, 10.63], [-3.16, -12.48, 10.86], [-11.05, -13.96, 12.07], [-3.16, -11.49, 13.16], [-11.04, -9.98, 14.36], [-3.16, -13.07, 14.63], [-9.47, -10.57, 16.18], [-11.04, -12.48, 16.45], [-3.16, -13.99, 17.65], [-11.04, -11.47, 18.75], [-3.15, -9.99, 19.98], [-11.05, -13.07, 20.18], [-10.99, -10.55, 21.88], [-9.46, -12.4, 21.99], [-11.04, -13.87, 23.16], [-6.35, -14.93, 35.56], [-9.5, -1.03, 35.71], [-1.62, -2.09, 33.05], [-4.77, -13.85, 32.96], [-6.35, -14.92, 30.33], [-9.51, -1.01, 30.33], [-1.58, -2.08, 27.75], [-4.92, -13.94, 27.6], [-6.66, -14.95, 24.45], [-0.25, -1.07, 24.77], [-6.35, -8.52, 35.56], [-3.19, -9.59, 35.71], [-4.78, -10.65, 33.05], [-4.77, -7.44, 32.96], [-6.35, -8.5, 30.33], [-3.2, -9.57, 30.33], [-4.73, -10.7, 27.78], [-4.59, -7.41, 27.65], [-6.31, -8.49, 25.33], [-3.33, -9.67, 25.16], [-3.19, -12.79, 35.56], [-9.5, -13.86, 35.71], [-11.09, -14.92, 33.05], [-11.08, -11.71, 32.96], [-3.2, -12.78, 30.33], [-9.51, -13.85, 30.33], [-11.14, -14.95, 27.77], [-10.93, -11.67, 27.66], [-3.07, -12.92, 25.26], [-9.62, -14.02, 25.19], [-3.19, -6.38, 35.56], [-9.5, -7.45, 35.71], [-11.09, -8.51, 33.05], [-1.62, -5.3, 32.96], [-3.2, -6.36, 30.33], [-9.51, -7.43, 30.33], [-11.05, -8.5, 27.66], [-1.76, -5.34, 27.63], [-3.32, -6.2, 24.56], [-9.41, -7.29, 24.93], [-9.5, -10.66, 35.56], [-6.34, -11.72, 35.71], [-7.93, -12.78, 33.05], [-7.93, -9.58, 32.96], [-9.51, -10.64, 30.33], [-6.35, -11.71, 30.33], [-7.87, -12.7, 27.35], [-8.04, -9.6, 27.71], [-9.7, -10.54, 24.66], [-5.83, -11.54, 24.82], [-9.5, -4.24, 35.56], [-6.34, -5.31, 35.71], [-7.93, -6.37, 33.05], [-7.93, -3.16, 32.96], [-9.51, -4.22, 30.33], [-6.35, -5.29, 30.33], [-7.9, -6.35, 27.69], [-7.87, -3.14, 27.77], [-9.5, -4.18, 25.25], [-6.6, -5.56, 24.7], [-6.35, -2.1, 35.56], [-3.19, -3.17, 35.71], [-4.78, -4.23, 33.05], [-4.77, -1.02, 32.96], [-6.35, -2.08, 30.33], [-3.2, -3.15, 30.33], [-4.83, -4.25, 27.64], [-4.75, -0.99, 27.53], [-6.4, -2.3, 24.92], [-3.06, -2.97, 25.14]], "largest_force_eV_per_A": 0.039}, "notes_on_the_results": {"known_limit": "The crystals have begun to react or mix, which the values include, where atoms have lost at least half of their shortest bonds to their own crystal and are bonded to the other: 1 P of MoP₂ (from P to Tb) and 1 P of MoP₂ (from P to Mg). Where our DFT code holds a lanthanide's 4f shell in the core, it uses pslibrary's PAW files with an added f projector. That projector was set by agreement with VASP, so a repeat in VASP isn't wholly independent.", "warnings": ["The joined cell has rearranged, moving an atom of P in MoP₂ by 1.6 Å, and another search could end elsewhere."]}, "run_times": ["structure search with the learned potential PET-MAD and D3 (232 atoms): 320 s on 16 vCPUs (Intel Xeon).", "r²SCAN+rVV10 relaxation of a slab in our DFT code, 3 runs (70 to 232 atoms): 52 to 1,041 s each on 16 vCPUs (AMD EPYC).", "r²SCAN+rVV10 single point of a slab in our DFT code, 3 runs (70 to 232 atoms): 62 to 655 s each on 16 vCPUs (AMD EPYC, Intel Xeon)."]}